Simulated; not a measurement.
{"material": "amorphous Hf₈₉Ta₁₁ oxide", "family": "amorphous high-κ oxides", "design": {"base": "Hf", "second": "Ta", "second_percent": 11, "third": null, "third_percent": 0, "fourth": null, "fourth_percent": 0, "nitrogen": 0}, "nominal_atomic_percent": {"Hf": 29.13, "O": 67.27, "Ta": 3.6}, "method": "One cell of this glass, which learned potentials quenched from the melt and DFT then relaxed. One cell's values scatter about the glass's. Springs kept the hot anions from pairing. So fast a quench leaves more disorder than a real glass has, and the composition may really crystallise or unmix. VASP then calculated the cells in r²SCAN+rVV10 at one k-point, without spin. A cell counts as relaxed if no force is over 0.15 eV/Å. A learned potential proposes how the ions follow a strain or a field, and directions in which it slides are pinned. That can leave one cell's modulus a fifth too high. The moduli are Voigt's averages, an upper bound. Neighbours are counted within 1.32 times the cation's usual distance to its three nearest anions, and their means are over the cations. The mean bond length averages each kind of bond's median. The formation energy is from the elements' crystals and molecules, whose runs had their own cutoff and k-meshes, with no correction. The electrons' responses are plain r²SCAN's. The spectrum is of independent electrons on a finer mesh, with the empty bands raised by HSE06's shift. Tauc's line is fitted where α is 30,000 to 200,000 per cm, and no gap is given where it ends well below the cells' lowest transitions. The index is at 633 nm, from ε∞ in a finite field, with that spectrum's dispersion.", "check_against_measurements": {"summary": "Against measurements on dense films and bulk glasses of oxides and oxynitrides, this method's mean error, and its root-mean-square error in a change, were: density 1% low and 5% (45 cases); Young's modulus 18% low and 21% (29 cases); index 1% high and 3% (34 cases); dielectric constant κ 3% low and 37% (76 cases); Tauc gap 13% low and 23% (31 cases, and 1 with no value). Over amorphous materials of all sorts, they were 1% high and 2% for 50 bond lengths, and 1% high and 13% for 53 coordination numbers. No formation energy or thermal conductivity was compared.", "properties": {"density": {"bar": "met", "least_change_taken_as_resolved": "12%"}, "Young's modulus": {"bar": "missed, with an error in a change of 21% (23% among films), against a bar of 11% and 64% for predicting no change", "least_change_taken_as_resolved": "26%"}, "refractive index": {"bar": "missed, with an error in a change of 4.1% among films, against a bar of 3.5% and 19% for predicting no change", "least_change_taken_as_resolved": "7%"}, "dielectric constant κ": {"bar": "missed, with an error in a change of 37% (45% among films), against a bar of 15% and 90% for predicting no change", "least_change_taken_as_resolved": "57%"}, "Tauc gap": {"bar": "missed, with an error in a change of 23%, against a bar of 9% and 39% for predicting no change", "least_change_taken_as_resolved": "26%"}, "mean bond length": {"bar": "missed, with an error in a change of 2.7% among films, against a bar of 2% and 22% for predicting no change", "least_change_taken_as_resolved": "4%"}, "mean coordination number": {"bar": "missed, with an error in a change of 13% (15% among films), against a bar of 10% and 69% for predicting no change", "least_change_taken_as_resolved": "17%"}}}, "atoms_in_the_cell": {"Hf": 29, "O": 68, "Ta": 4}, "density_g_per_cm3": 9.499, "youngs_modulus_gpa": 132.695, "mean_coordination": 6.576, "mean_bond_length_angstrom": 2.099, "formation_energy_ev_per_atom": -3.627, "static_dielectric_constant": 21.899, "refractive_index": 2.125, "tauc_gap_ev": 4.847, "bulk_modulus_gpa": 115.566, "shear_modulus_gpa": 50.7, "electronic_dielectric_constant": 4.377, "hse06_gap_between_levels_at_gamma_ev": 4.89, "failures": [], "structure_from_the_learned_potential": {"cubic_cell_side_angstrom": 10.727, "positions_angstrom": {"Hf": [[6.974, 8.64, 2.565], [1.422, 0.732, 2.912], [1.07, 4.165, 5.836], [8.184, 5.881, 5.994], [4.364, 5.582, 10.197], [9.44, 10.129, 3.81], [5.207, 8.481, 10.572], [6.951, 10.411, 5.734], [7.023, 0.186, 9.41], [9.937, 8.548, 7.26], [8.054, 7.518, 9.436], [3.916, 3.529, 2.626], [0.766, 4.042, 2.28], [7.28, 2.93, 5.273], [3.471, 6.872, 2.49], [5.591, 7.548, 7.339], [8.783, 2.893, 0.239], [9.335, 9.772, 0.613], [3.639, 1.917, 5.821], [10.644, 0.88, 6.602], [3.85, 0.777, 0.131], [6.344, 1.082, 2.543], [5.887, 2.768, 8.131], [6.799, 4.628, 2.441], [4.0, 9.652, 4.819], [4.148, 5.299, 5.536], [2.546, 8.311, 7.728], [0.4, 5.78, 9.621], [2.567, 3.328, 8.609]], "O": [[5.646, 8.9, 5.91], [9.801, 6.822, 8.391], [1.477, 7.617, 9.443], [2.612, 5.01, 2.081], [10.552, 6.128, 3.31], [3.309, 3.464, 4.542], [8.847, 9.341, 9.003], [1.99, 5.78, 4.824], [9.588, 7.31, 0.068], [0.475, 9.051, 4.131], [0.205, 5.476, 0.89], [7.417, 8.608, 0.415], [3.249, 9.788, 6.682], [3.434, 9.604, 9.955], [7.764, 2.671, 9.085], [2.125, 2.49, 2.318], [9.097, 10.151, 6.15], [6.023, 5.977, 6.092], [4.736, 5.495, 3.55], [1.553, 2.199, 6.474], [8.545, 0.76, 10.62], [4.693, 4.166, 8.87], [5.157, 4.649, 1.139], [7.686, 7.418, 7.34], [2.527, 10.408, 1.474], [2.416, 5.025, 9.798], [10.229, 1.842, 8.369], [3.538, 7.233, 0.433], [5.421, 3.235, 6.121], [7.918, 10.497, 2.208], [7.299, 2.669, 1.551], [9.045, 2.285, 6.226], [9.408, 4.447, 9.624], [7.551, 6.604, 2.623], [10.437, 0.011, 2.102], [0.637, 9.906, 7.499], [2.925, 4.387, 6.844], [5.494, 1.489, 9.68], [7.598, 1.098, 4.336], [3.737, 7.074, 6.466], [7.573, 4.154, 7.103], [2.995, 8.087, 4.017], [7.777, 9.016, 4.393], [6.229, 6.584, 9.887], [6.217, 9.07, 8.82], [3.919, 1.962, 7.769], [9.272, 8.429, 2.33], [10.456, 2.743, 1.208], [0.039, 0.812, 4.525], [2.82, 0.524, 4.361], [0.335, 3.583, 4.127], [4.544, 1.74, 1.781], [0.425, 9.719, 10.568], [1.584, 7.763, 1.838], [4.17, 7.393, 8.819], [5.231, 7.837, 1.923], [1.055, 7.546, 6.579], [5.683, 10.385, 0.508], [8.51, 4.803, 1.352], [5.554, 10.03, 3.353], [5.165, 0.696, 5.422], [7.794, 4.619, 4.356], [6.874, 0.811, 7.46], [9.635, 7.297, 5.47], [2.608, 2.094, 10.147], [9.875, 4.783, 6.385], [0.668, 4.181, 8.141], [5.902, 3.01, 3.527]], "Ta": [[9.416, 6.514, 1.818], [9.361, 3.443, 7.916], [0.727, 7.306, 4.657], [1.918, 8.781, 0.319]]}}, "structure_relaxed_by_dft": {"cubic_cell_side_angstrom": 10.69, "positions_angstrom": {"Hf": [[6.952, 8.595, 2.558], [1.409, 0.705, 2.915], [1.069, 4.164, 5.818], [8.165, 5.873, 5.938], [4.319, 5.562, 10.147], [9.389, 10.134, 3.788], [5.192, 8.437, 10.542], [6.937, 10.371, 5.716], [7.008, 0.165, 9.368], [9.904, 8.502, 7.212], [8.023, 7.476, 9.389], [3.898, 3.493, 2.617], [0.758, 4.027, 2.285], [7.236, 2.905, 5.245], [3.457, 6.822, 2.487], [5.57, 7.517, 7.317], [8.746, 2.891, 0.244], [9.302, 9.733, 0.601], [3.624, 1.898, 5.805], [10.604, 0.875, 6.595], [3.848, 0.771, 0.102], [6.316, 1.063, 2.525], [5.867, 2.76, 8.102], [6.76, 4.613, 2.439], [3.998, 9.611, 4.805], [4.142, 5.275, 5.524], [2.532, 8.321, 7.712], [0.395, 5.772, 9.593], [2.539, 3.299, 8.574]], "O": [[5.631, 8.87, 5.888], [9.766, 6.795, 8.339], [1.469, 7.591, 9.405], [2.603, 4.983, 2.063], [10.524, 6.106, 3.304], [3.289, 3.453, 4.536], [8.793, 9.32, 8.974], [2.01, 5.76, 4.784], [9.572, 7.29, 0.051], [0.49, 9.074, 4.105], [0.204, 5.453, 0.891], [7.388, 8.556, 0.411], [3.274, 9.795, 6.677], [3.419, 9.566, 9.898], [7.742, 2.683, 9.054], [2.108, 2.471, 2.336], [9.066, 10.123, 6.141], [6.015, 5.965, 6.056], [4.737, 5.46, 3.539], [1.55, 2.198, 6.474], [8.505, 0.767, 10.588], [4.663, 4.144, 8.841], [5.125, 4.634, 1.132], [7.674, 7.418, 7.292], [2.535, 10.352, 1.475], [2.384, 4.999, 9.769], [10.205, 1.843, 8.357], [3.506, 7.218, 0.445], [5.381, 3.237, 6.105], [7.884, 10.447, 2.188], [7.266, 2.66, 1.564], [9.003, 2.269, 6.216], [9.369, 4.454, 9.598], [7.532, 6.576, 2.636], [10.394, 0.023, 2.081], [0.656, 9.865, 7.473], [2.919, 4.379, 6.835], [5.486, 1.484, 9.66], [7.603, 1.072, 4.307], [3.724, 7.067, 6.448], [7.536, 4.142, 7.058], [2.961, 8.052, 4.015], [7.761, 8.975, 4.382], [6.209, 6.548, 9.836], [6.187, 9.025, 8.786], [3.907, 1.94, 7.756], [9.241, 8.401, 2.316], [10.407, 2.728, 1.221], [0.039, 0.834, 4.518], [2.819, 0.515, 4.356], [0.313, 3.573, 4.129], [4.519, 1.718, 1.766], [0.43, 9.689, 10.522], [1.562, 7.725, 1.864], [4.148, 7.352, 8.801], [5.207, 7.789, 1.929], [1.072, 7.541, 6.529], [5.664, 10.333, 0.527], [8.455, 4.798, 1.324], [5.531, 9.973, 3.353], [5.177, 0.713, 5.379], [7.78, 4.582, 4.331], [6.848, 0.819, 7.436], [9.624, 7.283, 5.43], [2.587, 2.097, 10.138], [9.832, 4.771, 6.353], [0.648, 4.183, 8.097], [5.868, 2.978, 3.525]], "Ta": [[9.389, 6.492, 1.807], [9.322, 3.445, 7.887], [0.778, 7.313, 4.598], [1.919, 8.753, 0.341]]}}, "run_times": ["melt and quench on the learned potential PET-MAD-S 1.6 (with VASP's single points, to correct its pressure), 6 runs (97 to 101 atoms): 5,211 to 7,872 s each on 4 vCPUs (AMD EPYC, Intel Xeon).", "r²SCAN+rVV10 relaxation in VASP, 6 runs (97 to 101 atoms): 341 to 1,089 s each on 16 vCPUs (AMD EPYC, Intel Xeon).", "r²SCAN response to a field in VASP, 4 runs (97 to 101 atoms): 1,085 to 1,939 s each on 16 vCPUs (AMD EPYC, Intel Xeon).", "r²SCAN+rVV10 force constants in VASP, 4 runs (97 to 101 atoms): 641 to 941 s each on 16 vCPUs (AMD EPYC).", "r²SCAN+rVV10 elastic constants in VASP, 6 runs (97 to 101 atoms): 815 to 1,327 s each on 16 vCPUs (AMD EPYC).", "HSE06 levels in VASP, 4 runs (97 to 101 atoms): 219 to 303 s each on 16 vCPUs (AMD EPYC, Intel Xeon).", "r²SCAN optical spectrum in VASP, 4 runs (97 to 101 atoms): 448 to 874 s each on 16 vCPUs (AMD EPYC, Intel Xeon)."]}